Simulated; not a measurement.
{"material": "amorphous SiO₂/largely crystalline HfO₂ with an oxide layer of 75% Lu and 25% Ho", "family": "dipole layers between amorphous silica and largely crystalline hafnia", "design": {"dopant": "Ho", "codopant": "Lu", "share": 75}, "added_cations_1e14_per_cm2": {"Ho": 1.81, "Lu": 5.44}, "method": "Learned potentials made this structure. NEP89 quenched the two films, and PET-MAD relaxed them, and then, with every mass set to 25 u, melted the middle of the stack at 5000 K, held it at 3200 K for 4.5 ps, cooled it to 1400 K in 9 ps and then to 100 K, and relaxed it. r²SCAN in our DFT code at 500 eV (PAW, Γ point, dipole correction) then relaxed it for up to 12 steps, towards 0.12 eV/Å. Atoms tagged 0 stayed where the potentials put them, and those tagged 2 moved as one body. The undoped stacks' and crystalline oxides' values were calculated beforehand in our DFT code, with the same PAW files. A threshold shift is the vacuum step of a blank, which is the same stack with a layer of HfO₂, less this stack's. The learned potential is poor for open 4f shells, so it melted Y in place of Ho, and only the DFT relaxation tells the two apart. There Ho is trivalent, with its 4f electrons held in the core, so their levels are left out of the gap.", "check_against_measurements": {"summary": "This method missed its check against measured shifts twice. At first, against the stack with no layer, only three of La, Al, Y, Mg and Sc had the right sign, where four were asked. The blank was brought in after that, and Ti, Ta, Sr and three lanthanides were tried, the last with Y standing in for them in the melt. Differences between layers were then 0.32 V off (root mean square), where 0.25 was allowed and predicting no change gives 0.44. Against the blank, ten of the 11 shifts were too negative, and two of the three measured as positive weren't reproduced. The most negative shift was about twice the largest reported for it, and for the four new elements with negative measured shifts, differences were no better than predicting none. So the check supports a large change's direction, and not its size. Most measured doses are unknown, and two values are inferred from abstracts. The other elements, and the gap, thickness and energy, are unchecked.", "properties": {"threshold shift": {"bar": "missed, with differences between layers 0.32 V off, where 0.25 was allowed and predicting no change gives 0.44, and two of three measured positive shifts not reproduced", "least_change_taken_as_resolved": "0.75 V"}}}, "limits": "There is no silicon channel, gate metal or fixed charge, and the layer was put at the interface by hand. The potentials have no explicit long-range electrostatics. PET-MAD's energies favour large dipoles more than r²SCAN's do, so it probably exaggerates differences between layers. The slab's free faces can set its gap. The melt's height is fixed by an assumed volume for each oxide, which the added thickness mostly repeats.", "caution": "Some of these results are doubtful; see the notes after them.", "zero_of_the_shifts": "The blank only adds HfO₂ to HfO₂, which should shift nothing, yet its vacuum step lies 0.26 ± 0.05 V from that of the stack with no layer, for an unknown cause. So the zero of these shifts is unsure by about that much, and those from the blank were mostly more negative than the measured ones. This layer's mean shift is negative from the blank and positive from the stack with no layer, so the calculation doesn't show which way it moves a threshold.", "cells": 128, "threshold_shift_V": {"mean": -0.136, "standard_error": 0.077}, "added_thickness_angstrom": {"mean": 2.443, "standard_error": 0.023}, "slab_gap_r2SCAN_plus_HSE06_opening_eV": {"mean": 4.92, "standard_error": 0.045}, "energy_per_cation_from_crystalline_oxide_eV": {"mean": 0.123, "standard_error": 0.031}, "single_cells_shifts_V": [0.23, -1.95, -0.32, 0.44, 0.26, 1.82, 0.34, -0.68, -0.12, -0.8, -1.14, -0.4, -0.28, -0.47, 0.3, -0.59, -0.45, -0.27, 1.08, 0.86, -0.81, 0.6, 0.13, -0.5, -0.26, 0.06, 0.37, -1.73, -0.05, 0.94, -0.59, -0.84, -1.37, -1.47, 0.68, -1.84, -1.79, -0.26, -0.4, 0.53, -0.19, 0.48, 0.27, -0.31, -1.07, 0.92, 0.38, 0.64, -0.23, 0.62, -1.39, 0.87, 0.73, 0.51, -0.18, -0.54, -0.27, -2.29, 0.18, 0.05, 0.68, -0.05, -0.14, -0.3, -0.16, 0.27, -0.97, -0.03, -0.92, 0.84, 1.26, 1.24, 0.11, 0.71, -0.67, 0.15, 0.97, -0.46, -1.45, -1.2, -0.61, 1.23, 1.39, -0.67, 1.22, -2.53, -0.15, -0.09, -0.74, 0.54, 0.02, -0.69, 1.59, -0.07, -1.08, 0.93, -2.11, 0.26, -1.68, -1.03, 0.0, 0.39, 0.88, 0.0, 0.95, -0.11, 0.68, -1.61, 0.91, -0.38, 0.66, -0.37, 0.46, -0.54, -0.37, -1.21, 0.65, 0.0, 0.15, -0.88, -0.39, 0.72, -0.1, -0.46, -1.68, -1.3, 0.85, 0.62], "report": "Means over 128 cells, each ± its standard error. Learned potentials melted, quenched and relaxed them, and r²SCAN relaxed their middles further.\nThreshold shift from the blank: −0.14 ± 0.08 V. Single cells scatter by 0.87 V, with quartiles of −0.63, −0.11 and +0.53 V.\nThat is a dipole of −0.05 ± 0.03 D for each added cation, counted positive where the hafnia's side is positive.\nFrom the stack with no layer, the shift would be +0.13 ± 0.08 V. The check against measurements didn't settle which zero is better. The two zeros give opposite signs here.\nFormal ionic charges on the same atoms, with no electronic screening, would give +0.34 ± 0.31 V from the blank.\nIn 4 of the cells, HSE06 at fixed atoms moves the shift by −0.00 ± 0.03 V. That isn't included.\nNo measured shift was compared for Ho.\nNo measured shift was compared for Lu.\nHo: effective coordination number 5.2, with Ho–O bonds of 2.25 Å. Of its oxygens, 42% also bind Si and 59% Hf. Its depths have a standard deviation of 1.9 Å.\nLu: effective coordination number 5.1, with Lu–O bonds of 2.20 Å. Of its oxygens, 48% also bind Si and 56% Hf. Its depths have a standard deviation of 2.0 Å.\nAgainst the stack with no layer, Si–O–Si bridges change by −3.2 ± 0.2 a cell, and oxygens on just one Si by +6.4 ± 0.4. Against the blank, whose HfO₂ itself opens about two bridges, they change by −1.2 ± 0.2 and +2.3 ± 0.4.\nThickness added to the stack with no layer: +2.44 ± 0.02 Å. The melt was held 2.57 Å taller, by an assumed 35.5 Å³ for each added cation with its oxygen, so this thickness mostly repeats an input.\nGap of the whole slab: 4.92 ± 0.05 eV, against 5.09 in the blank. It is r²SCAN's mean of 3.85 eV, plus the 1.07 eV that HSE06 adds in 4 of the cells.\nIn r²SCAN the highest filled state lies 91% on O, 5% on Lu, with 17% in the two unmelted outer layers. In r²SCAN the lowest empty state lies 47% on Hf, 45% on O, with 67% in the two unmelted outer layers. A state's shares are as our DFT code divides it among the atoms, and another division would give other shares.\nEnergy to take in a cation from Ho₂O₃ (space group 206, relaxed in r²SCAN in VASP) and Lu₂O₃ (space group 206, relaxed in r²SCAN in VASP): +0.12 ± 0.03 eV. It includes what the fast quench leaves in the glass.\nThe learned potential is poor for open 4f shells, so it melted Y in place of Ho, and only the DFT relaxation tells the two apart. There Ho is trivalent, with its 4f electrons held in the core, so their levels are left out of the gap.\nr²SCAN's root mean square force on the melted atoms was 0.20 eV/Å before it relaxed them. The largest force left in a cell has a median of 0.10 eV/Å, and is at most 1.47.", "notes_on_the_results": {"known_limit": "Where our DFT code holds a lanthanide's 4f shell in the core, it uses pslibrary's PAW files with an added f projector. That projector was set by agreement with VASP, so a repeat in VASP isn't wholly independent. "}, "run_times": ["melt and quench of 2 cells with the learned potential PET-MAD, 64 runs (164 atoms): 2,231 to 6,120 s each on 4 vCPUs (AMD EPYC, Intel Xeon).", "r²SCAN relaxation in our DFT code, 128 runs (164 atoms): 119 to 1,340 s each on 16 vCPUs (AMD EPYC, Intel Xeon).", "HSE06 single point in our DFT code, 4 runs (164 atoms): 562 to 1,025 s each on 16 vCPUs (AMD EPYC, Intel Xeon)."]}